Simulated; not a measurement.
{"formula": "AgAlI4", "space_group": "I-4", "property": "effective masses", "method": {"name": "r²SCAN+rVV10 without spin–orbit coupling or phonons, as the bare bands' conductivity masses, averaged over each edge's carriers at 300 K", "program": "The DFT code and BoltzTraP2 26.3.1", "known_error": "In our tests against HSE06 with spin–orbit coupling, r²SCAN's mean masses were 8% off for the electrons of 12 semiconductors and 13% off for the holes of nine, which were mostly too light."}, "notes": ["A carrier's mass is the harmonic mean over directions.", "The distance to the next band is the least at one k-point, among the states within 0.1 eV of the edge.", "Spin–orbit coupling on its heavy atoms can change the masses markedly.", "Coordinates of k are in the reciprocal axes of the conventional cell.", "The remaining notes are on the crystal's structure and ground state.", "r²SCAN+rVV10 puts Cu's and Ag's filled d levels too high, so such a compound's gap is typically 1 to 2 eV too narrow, and can close.", "With spin–orbit coupling a gap in r²SCAN+rVV10 is usually too narrow, so it needn't be nearer the real one than the gap without."], "caution": "Some of these results are doubtful; see the notes after them.", "structure": {"cell": {"a": 6.29, "c": 11.651}, "sites": [["Ag", "2a", 0, 0, 0], ["Al", "2c", 0, 0.5, 0.25], ["I", "8g", 0.2199, 0.2424, 0.3711]], "relaxed_in": "r²SCAN+rVV10", "starting_structure": "a calculated one, made by putting other elements into a structure from the Materials Project or the Crystallography Open Database and relaxing it with the learned potential PET-OMat"}, "values": {"electron_mass_mₑ": 0.37, "electron_masses_by_direction_mₑ": {"in the ab plane": 0.35, "along c": 0.41}, "electron_density_of_states_mass_mₑ": 0.36, "effective_density_of_conduction_states_at_300_K_per_cm3": 5.3e+18, "conduction_bottom_at": "Γ", "distance_to_the_next_conduction_band_eV": 0.68, "hole_mass_mₑ": 1.8, "hole_masses_by_direction_mₑ": {"in the ab plane": 1.9, "along c": 1.6}, "hole_density_of_states_mass_mₑ": 4.4, "effective_density_of_valence_states_at_300_K_per_cm3": 2.3e+20, "valence_top_at": "zone-boundary point k = (0.5, 0.5, 0)", "distance_to_the_next_valence_band_eV": 0.0}, "ground_state": {"method": "r²SCAN+rVV10", "program": "dft", "energy_above_hull_meV_per_atom": 0, "magnetic_order": "none"}, "notes_on_the_results": {"notes": ["With spin–orbit coupling the valence top is at Γ, so the holes' masses may differ from these."]}, "run_times": {"this_property": ["r²SCAN+rVV10 single point with band energies, 2 runs (6 atoms, 36 k-points): 16 s (bands at 39 k-points) and 27 s (bands at 70 k-points) on 4 vCPUs (Intel Xeon).", "r²SCAN+rVV10 single point with band energies, 4 runs (6 atoms, 36 k-points): from 9 s to 16 s (both of those: bands at 320 k-points) on 16 vCPUs, summing to 51 s.", "BoltzTraP2, band interpolation and Boltzmann transport (6 atoms, 5 bands, 605 irreducible k-points): 20 s on 4 vCPUs (AMD EPYC).", "Together these used 18 vCPU-minutes."]}}